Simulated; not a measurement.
{"formula": "KPuSnS3", "space_group": "P2_1/m", "property": "band gap", "method": {"name": "HSE06, without phonons or spin–orbit coupling", "program": "dft", "known_error": "We have no test on such magnets, and in our tests on four magnetic dioxides of actinides HSE06 missed the measured gap by 0.3 eV on average."}, "notes": ["Spin–orbit coupling, which is left out, splits a partly filled f shell, and may change this gap markedly.", "The remaining notes are on the crystal's structure and ground state.", "A partly filled 5f shell has several states in r²SCAN, and a calculation can end in one that is up to 0.1 eV per atom above the lowest, with another gap and another ranking of the magnetic orders.", "r²SCAN puts the filled 5f levels of plutonium too high and the empty ones too low, so the real gap may be much wider than r²SCAN's.", "r²SCAN+rVV10 can choose the wrong magnetic order, or give one to a crystal that really has none."], "caution": "The crystal's structure or ground state is in some doubt; see the notes after the results.", "values": {"band_gap_eV": 1.75, "gap_type": "direct", "valence_top_at": "Γ", "conduction_bottom_at": "Γ", "least_direct_gap_eV": 1.75, "band_gap_with_spin_orbit_eV": null}, "structure": {"cell": {"a": 7.913, "b": 4.08, "c": 11.467, "beta": 106.42}, "sites": [["K", "2e", 0.1953, 0.25, 0.2336], ["Pu", "2e", 0.6331, 0.25, 0.1495], ["Sn", "2e", 0.176, 0.25, 0.5601], ["S", "2e", 0.1144, 0.25, 0.7667], ["S", "2e", 0.609, 0.25, 0.3893], ["S", "2e", 0.6175, 0.25, 0.9061]], "relaxed_in": "r²SCAN+rVV10", "starting_structure": "a calculated one from the Alexandria database"}, "ground_state": {"method": "r²SCAN+rVV10", "program": "dft", "energy_above_hull_meV_per_atom": 63, "band_gap_eV": 0.66, "band_gap_with_spin_orbit_eV": 0.46, "magnetic_order": "ferromagnetic", "kind_of_order_is_decided_in_this_method": false}, "notes_on_the_results": {"notes": ["Both edges belong to the majority spin.", "HSE06 with spin–orbit coupling isn't set up here for magnets. The change that the coupling makes in r²SCAN+rVV10 would leave a gap of 1.55 eV, but what it does to this partly filled shell there needn't hold in HSE06.", "The remaining notes are on the crystal's structure and ground state.", "The ground state's moments on plutonium are the spins alone, without the orbital moments that spin–orbit coupling brings. The real moments on plutonium, and their order, may be quite different, or they may vanish.", "The magnetic order is undecided, since the lowest states are too close to rank with confidence."]}, "run_times": {"this_property": ["HSE06 single point with band energies, 2 runs (12 atoms, 30 k-points, bands at 8 k-points, spin-polarised): 13 to 18 min each on 16 vCPUs (Intel Xeon).", "PBEsol+U single point, 2 runs (12 atoms, 8 k-points, spin-polarised): 19 to 28 s each on 4 vCPUs (Intel Xeon).", "PBEsol+U search for the lowest filling of the orbitals (12 atoms, 8 k-points, spin-polarised, light settings): 2.1 min on 4 vCPUs (Intel Xeon).", "Together these used 8.3 vCPU-hours."]}}